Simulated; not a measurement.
{"formula": "Ta3SiTe6", "space_group": "Pnma", "property": "Bader charges", "method": {"name": "r²SCAN+rVV10, with Bader's analysis of the density", "program": "our DFT code", "known_error": "In our tests on over 100 crystals, our DFT code's and VASP's mean charges of an element differed by 0.01 e in the median, and by about 0.3 e at most, in perchlorates, where our DFT code's match a calculation with all the electrons."}, "notes": ["Sites are numbered by element in the order of the structure's list, and are given only where an element's atoms differ by 0.05 e or more.", "A Bader charge is not an oxidation state: in a salt it's usually smaller, and in an alloy it also counts how the atoms share the space.", "Our own script averages the atoms' charges, and gives any maximum of the density on a bond between two like atoms of a non-metal or metalloid to those atoms.", "Electrons between the atoms, as in an electride, count as an atom's unless the density has a maximum there.", "The values leave out spin–orbit coupling."], "structure": {"cell": {"a": 6.366, "b": 14.222, "c": 11.506}, "sites": [["Ta", "4c", 0.0303, 0.25, 0.188], ["Ta", "4c", 0.3056, 0.25, 0.5316], ["Ta", "4c", 0.3339, 0.25, 0.8358], ["Si", "4c", 0.4252, 0.25, 0.0751], ["Te", "8d", 0.1476, 0.1223, 0.998], ["Te", "8d", 0.153, 0.1171, 0.6816], ["Te", "8d", 0.2018, 0.1185, 0.3437]], "relaxed_in": "r²SCAN+rVV10", "starting_structure": "a calculated one from the Materials Project"}, "values": {"mean_charges_e": {"Ta": 1.2, "Si": -0.08, "Te": -0.59}, "charges_of_unlike_sites_e": {"Ta1": 1.18, "Ta2": 1.16, "Ta3": 1.26, "Te1": -0.56, "Te2": -0.66, "Te3": -0.54}, "mean_basin_volumes_Å3": {"Ta": 15.3, "Si": 15.8, "Te": 33.1}}, "ground_state": {"method": "r²SCAN+rVV10", "program": "our DFT code", "energy_above_hull_meV_per_atom": 0, "magnetic_order": "none"}, "notes_on_the_results": {"notes": ["The remaining notes are on the crystal's structure and ground state.", "The ground state's Fermi level lies about 0.6 eV below a gap of about 0.3 eV, with 4 holes between them for every 40 atoms."]}, "run_times": {"this_property": ["Our DFT code, r²SCAN+rVV10 single point with Bader charges (40 atoms, 96 k-points): 1.7 min on 16 vCPUs (AMD EPYC)."]}}